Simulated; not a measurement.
{"formula": "Sr2Cu2Ga3", "space_group": "C2/m", "property": "electric field gradients and quadrupole couplings", "method": {"name": "r²SCAN", "program": "dft", "known_error": "In our tests on 74 crystals, 83 quadrupole couplings of various elements lay typically 10% from the measured ones, and within 25% four times in five, though small ones can be far off."}, "notes": ["The gradients are for atoms at rest. Vzz is the tensor's principal value of largest size. A coupling is the size of eQVzz/h, for the isotope's tabulated quadrupole moment Q (Stone, IAEA, INDC(NDS)-0833, 2021). A site's number counts its element's sites in the structure's order."], "caution": "Some of these results are doubtful; see the notes after them.", "values": {"sites": {"Sr": {"Vzz_1e21_V_per_m2": 8.27, "asymmetry": 0.91, "isotope": "87Sr", "quadrupole_coupling_size_MHz": 61.0, "highest_NQR_line_MHz": 9.45}, "Cu": {"Vzz_1e21_V_per_m2": 2.46, "asymmetry": 0.16, "Vzz_axis": "at 83° to its shortest bond (to Ga)", "isotope": "63Cu", "quadrupole_coupling_size_MHz": 13.1, "highest_NQR_line_MHz": 6.56}, "Ga1": {"Vzz_1e21_V_per_m2": -6.51, "asymmetry": 0.7, "isotope": "69Ga", "quadrupole_coupling_size_MHz": 26.9, "highest_NQR_line_MHz": 14.5}, "Ga2": {"Vzz_1e21_V_per_m2": 3.0, "asymmetry": 0.04, "isotope": "69Ga", "quadrupole_coupling_size_MHz": 12.4, "highest_NQR_line_MHz": 6.21}}}, "structure": {"cell": {"a": 11.331, "b": 4.134, "c": 7.559, "beta": 123.68}, "sites": [["Sr", "4i", 0.3671, 0, 0.2408], ["Cu", "4i", 0.3766, 0, 0.8036], ["Ga", "2a", 0, 0, 0], ["Ga", "4i", 0.1533, 0, 0.4378]], "relaxed_in": "r²SCAN", "starting_structure": "a calculated one from the Alexandria database"}, "ground_state": {"method": "r²SCAN", "program": "dft", "energy_above_hull_meV_per_atom": 97, "magnetic_order": "none"}, "notes_on_the_results": {"notes": ["By Löwdin's projections, Cu's d orbitals hold 9.71 electrons, and dxy + dx²−y² − (dxz + dyz)/2 − dz² is −0.06, with z along the axis of Vzz. These counts move charge from anions to cations, so they compare only between sites with like neighbours, and to about 0.03 electron. A positive imbalance makes Vzz more positive, but uneven p orbitals, which aren't counted, often outweigh it.", "At Sr, Ga1 and Ga2, a coarser mesh of k-points may change the gradient by up to a quarter, or by 0.04 × 10²¹ V/m² where it is small.", "Where the asymmetry is near 1, Vzz's sign and axis say little."]}, "run_times": {"this_property": ["r²SCAN single point with electric field gradients, 2 runs (7 atoms): 16 s (1,344 k-points) and 37 s (2,673 k-points) on 16 vCPUs (AMD EPYC).", "r²SCAN single point (7 atoms, 672 k-points): 13 s on 16 vCPUs (AMD EPYC).", "Together these used 18 vCPU-minutes."]}}